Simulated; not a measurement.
{"formula": "KAg2Be2F7", "space_group": "R32", "property": "band gap", "method": {"name": "HSE06, without phonons or spin–orbit coupling, but for the values that name the coupling", "program": "dft"}, "notes": ["The change that spin–orbit coupling makes to the gap is from HSE06 made self-consistent with it.", "Coordinates of k are in the reciprocal axes of the conventional cell."], "values": {"band_gap_eV": 4.31, "gap_type": "indirect", "valence_top_at": "zone-boundary point k = (0, 0.5, 1)", "conduction_bottom_at": "Γ", "least_direct_gap_eV": 4.43, "least_direct_gap_at": "Γ", "band_gap_with_spin_orbit_eV": 4.21, "valence_top_with_spin_orbit_at": "near k = (0.17, 0.33, 1.33)", "least_direct_gap_with_spin_orbit_eV": 4.28}, "structure": {"cell": {"a": 5.045, "c": 22.971}, "sites": [["K", "3a", 0, 0, 0], ["Ag", "6c", 0, 0, 0.1751], ["Be", "6c", 0, 0, 0.4311], ["F", "3b", 0, 0, 0.5], ["F", "18f", 0.0009, 0.2969, 0.4171]], "relaxed_in": "r²SCAN", "starting_structure": "a calculated one from the Alexandria database"}, "ground_state": {"method": "r²SCAN", "program": "dft", "energy_above_hull_meV_per_atom": 56, "band_gap_eV": 2.86, "magnetic_order": "none"}, "notes_on_the_results": {"on_the_method": {"known_error": "In our tests on ten ionic halides to which it gave 4 to 6 eV, HSE06 was 1.1 to 2.6 eV narrower than the measured band gap."}}, "run_times": {"this_property": ["HSE06 single point with band energies (12 atoms, 64 k-points, bands at 2 k-points): 27 s on 16 vCPUs (Intel Xeon).", "r²SCAN+SOC single point with band energies (12 atoms, 32 k-points, with a search for the band edges over many further k-points): 6 s on 16 vCPUs (AMD EPYC).", "HSE06+SOC single point with band energies (12 atoms, 64 k-points, bands at 1 k-point): 3.0 min on 16 vCPUs (Intel Xeon).", "Together these used 58 vCPU-minutes."]}}